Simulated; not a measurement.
{"reaction": "Zn(OAc)2 → Zn(OAc) + OAc", "what": "Loss of OAc from bis(acetato)zinc as a radical, in the gas", "ligands": {"OAc": "acetato"}, "about": "Each species is calculated as one uncharged molecule in vacuum, in its lowest form found, whatever its form in a real solid, liquid or vapour. Molecules are chosen to fill series, and some have never been made.", "series": ["Loss of OAc from M(OAc)2 as a radical, in the gas", "Loss of X from ZnX2 as a radical, in the gas", "Loss of OAc from Zn(OAc)Z as a radical, in the gas"], "method": {"program": "The DFT code, in Gaussian basis sets, with all electrons and scalar relativity (X2C).", "structures": "Shapes, conformers and spins were searched with the learned potential OrbMol-v2. The lowest few of each spin were then relaxed in PBE0-D3(BJ), which also gave the harmonic vibrations. That used x2c-TZVPPall on C and H, and the energies' basis on other atoms.", "energies": "Single points on those structures, each with a search for lower electronic states, in x2c-TZVPPall (quadruple zeta from K on) with added diffuse functions, and with no counterpoise correction. Open shells are unrestricted, and so is a singlet where that lowers it. Each species has the spin that is lowest in ωB97M-V, which is the main method. ωB97M(2) is a double hybrid.", "CCSD(T)": "On restricted Hartree–Fock orbitals, in x2c-TZVPPall, plus MP2's change on going to x2c-QZVPPall with added diffuse functions. Hf to Hg instead have cc-pwCVTZ-PP and cc-pwCVQZ-PP, with core potentials. The valence is correlated, with any shells just under it, and the rest is frozen. It isn't extrapolated to a complete basis. Where CCSD(T)'s reference wasn't Hartree–Fock's lowest determinant, both runs of MP2 kept that reference, by maximum overlap. ", "thermal_terms": "An ideal gas at 1 bar, of rigid rotors with PBE0-D3(BJ)'s unscaled harmonic vibrations. The entropy of modes under about 100 cm⁻¹ is damped by Grimme's formula. Only one conformer counts, so entropies and free energies of floppy molecules are rough. All the methods share these terms, and the spin–orbit shift.", "charges_and_bond_orders": "Intrinsic charges and spin populations come from the DFT code's own form of intrinsic atomic orbitals, and bond orders are Wiberg–Mayer indices in similar orbitals.", "spin_orbit_coupling": "Only degenerate radicals' first-order lowering is counted, from their PBE0 orbitals, or for a free atom from the DFT code's built-in PBE atom."}, "check_against_measurements": "This reaction counts as unchecked, as the check had too few cases like it. On 36 measured main-group bond enthalpies (nearly all to H, halogens or alkyls, and none of them to Ga or In), ωB97M-V is off by a mean of 10 kJ/mol (3.1%), and passes the marks that were set beforehand.", "check_of_the_search": "Of 139 random reactions that were searched again, with 2.5 times the effort and other random starts, 0 of 263 species and 2 of 32 saddles came out over 4 kJ/mol lower. The largest fall in a barrier was 41 kJ/mol (13%). The reaction enthalpies moved by a mean of 0.1 kJ/mol (0.04%). That leaves out 1 whose repeat hadn't ended.", "doubts": ["Some of these results are doubtful; see the notes after them."], "products_less_reactants": {"enthalpy_at_298_K_kJ_per_mol": {"ωB97M-V": 440.1, "PBE0-D3(BJ)": 410.9, "r²SCAN-D4": 397.7, "ωB97M(2)": 438.4, "CCSD(T)": 455.5}, "agreement": "The 5 values agree on its sign. They span 58 kJ/mol, or 13% of ωB97M-V's.", "its_parts_kJ_per_mol": {"ωB97M-V electronic energy": 451.4, "spin–orbit shift": 0.0, "PBE0-D3(BJ) zero-point energy": -11.7, "heating to 298 K": 0.4}, "PBE0-D3(BJ)_entropy_at_298_K_J_per_mol_K": 189, "ωB97M-V_Gibbs_energy_at_1_bar_kJ_per_mol": {"298 K": 384, "500 K": 343, "700 K": 303}, "D3(BJ)_dispersion's_part_of_PBE0's_value_kJ_per_mol": 5.6}, "the_broken_bond_in_PBE0-D3(BJ)": {"ligand": "OAc", "binds": "by 2 of its 2 possible donor atoms", "distances_Å": {"Zn–O": [2.01, 2.012]}, "sum_of_those_bonds'_orders": 0.42, "ligand's_intrinsic_charge_e": -0.74, "ligand's_Bader_charge_e": -0.67, "electronic_energy_to_part_the_unrelaxed_fragments_kJ_per_mol": 435, "their_relaxation_afterwards_kJ_per_mol": {"the rest": -3, "the ligand": -11}}, "ceilings_on_the_rate": {"method": "A rough ceiling, as no path was searched: the equilibrium constant, times the rate at which the two products would rejoin if every collision of hard spheres 5 Å across did so, and at most kT/h. A barrier to rejoining, a change of spin or the need to line up makes the real rate lower, perhaps by powers of ten. It's the forward rate alone, in the high-pressure limit, so a small molecule at a reactor's pressure can be far slower, and a surface far faster. The rates aren't checked against measurements, and an error of 10 kJ/mol changes one 8-fold at 300 °C. The methods share their entropies, whose error can be tenfold too, and isn't in the spread.", "200 °C": {"log10_of_the_rate_per_s": {"ωB97M-V": -28.7, "PBE0-D3(BJ)": -25.5, "r²SCAN-D4": -24.0, "ωB97M(2)": -28.5, "CCSD(T)": -30.4}, "spread_across_methods_in_powers_of_ten": 6.4, "in_ωB97M-V": {"set_by": "the products' parting", "ΔH_kJ_per_mol": 438, "log10_of_the_prefactor_of_exp(−ΔH/RT)_per_s": 19.7}}, "300 °C": {"log10_of_the_rate_per_s": {"ωB97M-V": -20.2, "PBE0-D3(BJ)": -17.5, "r²SCAN-D4": -16.3, "ωB97M(2)": -20.0, "CCSD(T)": -21.6}, "spread_across_methods_in_powers_of_ten": 5.3, "in_ωB97M-V": {"set_by": "the products' parting", "ΔH_kJ_per_mol": 437, "log10_of_the_prefactor_of_exp(−ΔH/RT)_per_s": 19.7}}, "400 °C": {"log10_of_the_rate_per_s": {"ωB97M-V": -14.2, "PBE0-D3(BJ)": -12.0, "r²SCAN-D4": -10.9, "ωB97M(2)": -14.1, "CCSD(T)": -15.4}, "spread_across_methods_in_powers_of_ten": 4.5, "in_ωB97M-V": {"set_by": "the products' parting", "ΔH_kJ_per_mol": 436, "log10_of_the_prefactor_of_exp(−ΔH/RT)_per_s": 19.6}}}, "species": [{"species": "Zn(OAc)2", "name": "bis(acetato)zinc", "formula": "C4H6O4Zn", "spin": "singlet", "starts_relaxed": {"by the learned potential": 32, "by DFT, until clearly higher": 1}, "in_PBE0-D3(BJ)": {"bonds_to_the_centre": [{"ligand": "OAc", "count": 2, "binds": "by 2 of its 2 possible donor atoms", "distances_Å": {"Zn–O": [2.01, 2.012]}, "sum_of_those_bonds'_orders": 0.42, "ligand's_intrinsic_charge_e": -0.74}], "angles_degrees": {"O–Zn–O": [66, 135]}, "centre's_charge_e": {"intrinsic": 1.47, "Bader": 1.34}, "dipole_moment_D": 0.13, "highest_filled_level_eV": -8.35, "orbital_gap_eV": 7.8, "zero_point_energy_kJ_per_mol": 269.8, "entropy_at_298_K_J_per_mol_K": 427, "strongest_harmonic_infrared_bands_[cm⁻¹,km/mol]": [[419, 95], [729, 134], [1450, 128], [1521, 496], [1587, 612]], "atoms_Å": "Zn 0.000 0.000 0.000; O 0.703 1.761 0.673; C -0.211 1.733 1.548; C -0.367 2.854 2.520; O -1.007 0.748 1.570; H -0.770 2.486 3.461; H -1.081 3.568 2.103; H 0.581 3.364 2.670; O 0.824 -1.783 -0.437; C 0.214 -1.736 -1.545; C 0.325 -2.855 -2.524; O -0.512 -0.730 -1.801; H 0.293 -2.470 -3.541; H 1.230 -3.430 -2.350; H -0.537 -3.512 -2.388"}}, {"species": "Zn(OAc)", "name": "(acetato)zinc", "formula": "C2H3O2Zn", "spin": "doublet", "⟨S²⟩_in_ωB97M-V": 0.752, "starts_relaxed": {"by the learned potential": 24, "by DFT, until clearly higher": 3}, "in_PBE0-D3(BJ)": {"bonds_to_the_centre": [{"ligand": "OAc", "count": 1, "binds": "by 2 of its 2 possible donor atoms", "distances_Å": {"Zn–O": [2.068, 2.069]}, "sum_of_those_bonds'_orders": 0.41, "ligand's_intrinsic_charge_e": -0.8}], "angles_degrees": {"O–Zn–O": [64]}, "centre's_charge_e": {"intrinsic": 0.8, "Bader": 0.68}, "centre's_intrinsic_spin_population": 0.8, "dipole_moment_D": 0.46, "highest_filled_level_eV": -5.98, "orbital_gap_eV": 3.07, "zero_point_energy_kJ_per_mol": 133.1, "entropy_at_298_K_J_per_mol_K": 331, "strongest_harmonic_infrared_bands_[cm⁻¹,km/mol]": [[704, 55], [1450, 57], [1463, 62], [1503, 177], [1568, 210]], "atoms_Å": "Zn 0.000 0.000 0.000; O -1.456 0.713 1.286; C -1.613 1.686 0.494; C -2.648 2.726 0.784; O -0.913 1.770 -0.556; H -3.576 2.426 0.291; H -2.345 3.688 0.377; H -2.835 2.792 1.853"}}, {"species": "OAc", "name": "the neutral radical of the acetato ligand", "formula": "C2H3O2", "smiles": "CC([O])=O", "spin": "doublet", "⟨S²⟩_in_ωB97M-V": 0.757}], "notes_on_the_results": {"doubts": ["The DFT code warned of OAc in CCSD(T) (other roots, reference not lowest), so that method's value is less sure."]}, "run_times": ["search over shapes, conformers and spins, with the learned potential OrbMol-v2, 3 runs (7 to 15 atoms): 19 to 46 s each on 4 vCPUs (AMD EPYC).", "PBE0-D3(BJ) relaxations and vibrations, in the DFT code (15 atoms): 153 s on 8 vCPUs (AMD EPYC).", "single points in four functionals, with PBE0's charges and bond orders, in the DFT code (15 atoms): 97 s on 8 vCPUs (AMD EPYC).", "PBE0-D3(BJ) relaxations and vibrations, in the DFT code, 2 runs (7 to 8 atoms): 73 to 278 s each on 4 vCPUs (AMD EPYC).", "single points in four functionals, with PBE0's charges and bond orders, in the DFT code, 2 runs (7 to 8 atoms): 21 to 77 s each on 4 vCPUs (AMD EPYC).", "CCSD(T) in a triple-zeta basis, and MP2 in a quadruple-zeta one, in the DFT code (15 atoms): 614 s on 16 vCPUs (AMD EPYC).", "CCSD(T) in a triple-zeta basis, and MP2 in a quadruple-zeta one, in the DFT code, 3 runs (7 to 8 atoms): 58 to 317 s each on 8 vCPUs (AMD EPYC, Intel Xeon).", "PBE0-D3(BJ) single points of the two unrelaxed fragments, in the DFT code (8 atoms): 10 s on 4 vCPUs (AMD EPYC)."]}